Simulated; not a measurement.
{"title": "P(SiH₃)₃(g) + Cl* → P(SiH₃)₂* + SiH₃Cl(g), at a surface Ge atom next to Ge on Cl-covered Si(001)-2×1", "sort": "exchange with a surface group", "process": "epitaxy on Si from the vapour, or its doping, pretreatment or contamination", "equation": "P(SiH₃)₃(g) + Cl* → P(SiH₃)₂* + SiH₃Cl(g)", "surface": "Cl-covered Si(001)-2×1: rows of dimers, eight to a cell. Each dangling bond bears Cl. The site is the two atoms of one dimer (Ge and Ge), which each bear Cl. The step takes place at the first of those two atoms. In the equation, * marks a group on the surface.", "molecules": ["trisilylphosphine"], "series": [{"series": "exchange with a surface group, as the reaction changes (crystal: Si; face: (001)-2×1; cover of the other sites: Cl; at a surface Ge atom next to Ge)", "what_changes": "the reaction", "here": "P(SiH₃)₃(g) + Cl* → P(SiH₃)₂* + SiH₃Cl(g)"}, {"series": "exchange with a surface group, as the site's atoms change (reaction: P(SiH₃)₃(g) + Cl* → P(SiH₃)₂* + SiH₃Cl(g); crystal: Si; face: (001)-2×1; cover of the other sites: Cl)", "what_changes": "the site's atoms", "here": "at a surface Ge atom next to Ge"}], "method": {"slab": "The slab has 7 atomic layers, and was built at the bulk's r²SCAN+rVV10 lattice constants. Its lowest two layers are held, as is the underside's ending of H. The top's reconstruction and cover were chosen, and weren't tested against others. For this record DFT relaxed all but the 64 held atoms of the slab's 160 (Ge₂Si₁₁₀H₃₂Cl₁₆), in a periodic cell of 15.37 by 15.37 Å at 90° (2.36 nm²) that is 30 Å high.", "dft": "Plane-wave PAW DFT in our DFT code, with a cutoff of 510 eV (around which the plane waves fade out), the single k-point (0.25, 0.25), Gaussian smearing of 0.02 eV and a dipole correction. Each gas is one molecule in a box, at the same cutoff. Structures were converged on r²SCAN+rVV10's own forces, to 0.03 eV/Å unless a doubt says otherwise, by our optimiser, in which a learned potential only chooses the next point. Each energy is then a single point with a search for lower electronic states, magnetic ones included. The values in HSE06-D3(BJ), rev-vdW-DF2, RPBE and ωB97M-V are such single points on r²SCAN+rVV10's structures, and not those methods' own minima or saddles. RPBE has no dispersion term, so can put a state that dispersion binds, as it does a large adsorbed molecule, far too high.", "search": "Paths were searched with the potential PET-MAD (PET-MAD-S 1.6, learned from r²SCAN without spin), with D3(BJ) added. From 1 choice of reacting atoms it relaxed 112 poses with the bonds half made, tried to climb from 17 of them to saddles, and drove the bonds from 10 other starts, and found 20 paths, repeats included. 2 of the lowest paths were then tried in DFT. The record gives one that runs downhill from the gas if there is one, and otherwise the lowest, preferring those without side reactions. Each saddle has a negative curvature in DFT, and was followed down on both sides. A lower path, or another reaction altogether, may exist. Any barrier between the gas and the path's start wasn't searched for in DFT.", "clusters": "A value “on a cluster” is the slab's in ωB97M-V, plus the named method's less ωB97M-V's on H18ClGe2PSi5, which is cut from each structure around the reacting atoms, with H on its 9 cut bonds. A gas is its own cluster. Those runs are our DFT code's, all-electron and scalar-relativistic, with the functionals in x2c-TZVPPall with added diffuse functions, and with no counterpoise correction. CCSD(T) is on restricted Hartree–Fock orbitals, with a frozen core and frozen natural orbitals, in x2c-TZVPPall, and MP2 adds the step to x2c-QZVPPall with diffuse functions, without extrapolating. Whatever the cluster leaves out, such as most of a molecule's binding by dispersion, stays the hybrid's. As a test of the cut, the change from r²SCAN+rVV10 to ωB97M-V in the barrier differs by 0.23 eV between cluster and slab, or 24% of that value.", "zero_point_terms": "They are harmonic, from the vibrations of 18 atoms at and around the reacting bonds, with all the others held. Each is for r²SCAN+rVV10's own states, and needn't suit a method whose value is between others.", "warnings": "The optimiser's points go through the program's interface for dynamics, which can warn of a trajectory's energy whenever the search jumps to an unrelated structure. A real change of electronic state at a given structure shows against its single point, and is then listed as a doubt."}, "known_errors": ["This sort of step hasn't been checked against measurements. Where 17 of our saddles' energies from the gas were set against experiments, mostly for small molecules on silicon and metals, r²SCAN+rVV10 was off by 0.38 eV on average (70% of their mean size), and too low in 16. On the same structures the error was 0.30 eV (55%) in rev-vdW-DF2, 0.28 eV (51%) in RPBE.", "In 94 random steps of this kind, a second search with two to four times the tries found a path more than 0.1 eV lower, or one with no barrier, in 6, where barriers averaged 1.0 eV. Six slower ones hadn't ended, and neither search can find a mechanism that wasn't among its routes.", "On our structures, mostly of non-metals, VASP's single points repeated 133 of r²SCAN+rVV10's barriers to 0.008 eV on average (1% of their mean size), and 159 reaction energies to 0.012 eV (1%). A finer k-mesh moved such values by under 0.01 eV on average (under 1%), and by 0.17 eV at most.", "Energies are electronic ones, extrapolated to no smearing, with no zero-point, thermal or entropy terms and no spin–orbit coupling. They hold for this slab and coverage, and the slab's size wasn't varied for this case."], "doubts": ["Some of these results are doubtful; see the notes after them."], "reacting_bonds": {"site_and_mechanism": "the two bonds swap partners", "bonds_to_form": ["P161–Ge11", "Si162–Cl159"], "bonds_to_break": ["P161–Si162", "Ge11–Cl159"]}, "outcome": "Two saddles were found on the path.", "values": [{"quantity": "barrier", "definition": "The energy of saddle 2 less that of the path's start. It's the path's largest rise from a minimum to a later saddle.", "eV": {"r²SCAN+rVV10": 0.97, "CCSD(T) on a cluster": 0.87, "HSE06-D3(BJ)": 0.79, "rev-vdW-DF2": 0.91, "RPBE": 2.3, "ωB97M-V": 0.84}, "agreement": "The slab's 4 methods with dispersion span 0.18 eV, or 19% of r²SCAN+rVV10's value.", "zero_point_term_to_add_eV": {"r²SCAN+rVV10": 0.07}}, {"quantity": "saddle's energy from the gas", "definition": "The energy of saddle 2 less that of the reactants apart. It's negative where the saddle lies below the gas's level.", "eV": {"r²SCAN+rVV10": 0.66, "CCSD(T) on a cluster": 0.48, "HSE06-D3(BJ)": 0.35, "rev-vdW-DF2": 0.59, "RPBE": 2.53, "ωB97M-V": 0.45}, "agreement": "The slab's 4 methods with dispersion agree on the sign, and span 0.31 eV, or 47% of r²SCAN+rVV10's value. RPBE, without dispersion, has the same sign as r²SCAN+rVV10.", "zero_point_term_to_add_eV": {"r²SCAN+rVV10": 0.08}}, {"quantity": "reverse barrier", "definition": "The energy of saddle 2 less that of the path's end. It's the largest such rise on the way back from the path's end.", "eV": {"r²SCAN+rVV10": 0.63, "CCSD(T) on a cluster": 0.83, "HSE06-D3(BJ)": 0.57, "rev-vdW-DF2": 0.54, "RPBE": 0.56, "ωB97M-V": 0.77}, "agreement": "The slab's 4 methods with dispersion span 0.23 eV, or 37% of r²SCAN+rVV10's value.", "zero_point_term_to_add_eV": {"r²SCAN+rVV10": -0.01}}, {"quantity": "largest rise", "definition": "Each method's own largest rise from one state to a later one, between the reactants and the products, among the states that it calculated. In r²SCAN+rVV10 it's from the path's start to saddle 2.", "eV": {"r²SCAN+rVV10": 0.97, "CCSD(T) on a cluster": 0.87, "HSE06-D3(BJ)": 0.79, "rev-vdW-DF2": 0.91, "RPBE": 2.53, "ωB97M-V": 0.84}, "agreement": "The slab's 4 methods with dispersion span 0.18 eV, or 19% of r²SCAN+rVV10's value.", "zero_point_term_to_add_eV": {"r²SCAN+rVV10": 0.07}}, {"quantity": "adsorption energy", "definition": "The energy of the path's start less that of the reactants apart. It's negative where the gas binds, before it reacts. Only places near the reacting sites were searched.", "eV": {"r²SCAN+rVV10": -0.31, "CCSD(T) on a cluster": -0.39, "HSE06-D3(BJ)": -0.44, "rev-vdW-DF2": -0.32, "RPBE": 0.23, "ωB97M-V": -0.39}, "agreement": "The slab's 4 methods with dispersion agree on the sign, and span 0.13 eV, or 42% of r²SCAN+rVV10's value. RPBE, without dispersion, has the opposite sign to r²SCAN+rVV10.", "zero_point_term_to_add_eV": {"r²SCAN+rVV10": 0.02}}, {"quantity": "reaction energy", "definition": "The energy of the products apart less that of the reactants apart. It's negative where the step releases energy. The surface after was relaxed from this path's end, and may not be in its lowest form.", "eV": {"r²SCAN+rVV10": -0.31, "CCSD(T) on a cluster": -0.51, "HSE06-D3(BJ)": -0.47, "rev-vdW-DF2": -0.33, "RPBE": 0.4, "ωB97M-V": -0.46}, "agreement": "The slab's 4 methods with dispersion agree on the sign, and span 0.16 eV, or 52% of r²SCAN+rVV10's value. RPBE, without dispersion, has the opposite sign to r²SCAN+rVV10.", "zero_point_term_to_add_eV": {"r²SCAN+rVV10": 0.04}}, {"quantity": "reaction energy before anything leaves", "definition": "The energy of the path's end less that of the reactants apart.", "eV": {"r²SCAN+rVV10": 0.03, "CCSD(T) on a cluster": -0.35, "HSE06-D3(BJ)": -0.23, "rev-vdW-DF2": 0.06, "RPBE": 1.98, "ωB97M-V": -0.32}, "agreement": "The slab's 4 methods with dispersion disagree on the sign, and span 0.38 eV.", "zero_point_term_to_add_eV": {"r²SCAN+rVV10": 0.1}}, {"quantity": "desorption energy of what leaves", "definition": "The energy of the products apart less that of the path's end. It includes the surface's relaxation afterwards, and no barrier to it was searched for.", "eV": {"r²SCAN+rVV10": -0.34, "CCSD(T) on a cluster": -0.16, "HSE06-D3(BJ)": -0.24, "rev-vdW-DF2": -0.39, "RPBE": -1.58, "ωB97M-V": -0.13}, "agreement": "The slab's 4 methods with dispersion agree on the sign, and span 0.26 eV, or 76% of r²SCAN+rVV10's value. RPBE, without dispersion, has the same sign as r²SCAN+rVV10.", "zero_point_term_to_add_eV": {"r²SCAN+rVV10": -0.06}}], "rate_constants": {"about": "log₁₀ of rates in s⁻¹ over one saddle at one site, by harmonic transition-state theory. Each takes its method's energies, and r²SCAN+rVV10's quantum vibrations of the atoms that the zero-point terms cover, with those under 50 cm⁻¹ raised to that. The spread is that of the methods with dispersion. It isn't the whole error, since tunnelling, other paths, anharmonic motion and the other atoms' entropy are left out. None is given where a barrier is too low for the theory, or from a molecule that the method binds by under 3kT. They haven't been checked against measurements, and aren't rates of growth or etching.", "tables": [{"of": "From the gas over saddle 2. It's for a free site and an ideal gas at 1 Torr, and holds while adsorbed molecules mostly desorb again. None is given where they would mostly fill the site.", "rates": [{"celsius": 400, "log10_per_second": {"r²SCAN+rVV10": -7.3, "CCSD(T) on a cluster": -5.9, "HSE06-D3(BJ)": -4.9, "rev-vdW-DF2": -6.8, "RPBE": -21.3, "ωB97M-V": -5.7}, "spread_in_decades": 2.4}, {"celsius": 600, "log10_per_second": {"r²SCAN+rVV10": -5.9, "CCSD(T) on a cluster": -4.8, "HSE06-D3(BJ)": -4.1, "rev-vdW-DF2": -5.5, "RPBE": -16.7, "ωB97M-V": -4.6}, "spread_in_decades": 1.8}, {"celsius": 800, "log10_per_second": {"r²SCAN+rVV10": -5.0, "CCSD(T) on a cluster": -4.1, "HSE06-D3(BJ)": -3.5, "rev-vdW-DF2": -4.7, "RPBE": -13.8, "ωB97M-V": -4.0}, "spread_in_decades": 1.5}, {"celsius": 1000, "log10_per_second": {"r²SCAN+rVV10": -4.3, "CCSD(T) on a cluster": -3.6, "HSE06-D3(BJ)": -3.1, "rev-vdW-DF2": -4.1, "RPBE": -11.7, "ωB97M-V": -3.5}, "spread_in_decades": 1.2}]}, {"of": "From the path's start over saddle 2. The molecule can desorb instead, so this doesn't rank gases by how readily they react.", "rates": [{"celsius": 400, "log10_per_second": {"r²SCAN+rVV10": 2.0, "CCSD(T) on a cluster": 2.8, "HSE06-D3(BJ)": 3.4, "rev-vdW-DF2": 2.5, "RPBE": null, "ωB97M-V": 3.0}, "spread_in_decades": 1.4}, {"celsius": 600, "log10_per_second": {"r²SCAN+rVV10": 3.7, "CCSD(T) on a cluster": 4.3, "HSE06-D3(BJ)": 4.8, "rev-vdW-DF2": 4.1, "RPBE": null, "ωB97M-V": 4.5}, "spread_in_decades": 1.1}, {"celsius": 800, "log10_per_second": {"r²SCAN+rVV10": 4.8, "CCSD(T) on a cluster": 5.3, "HSE06-D3(BJ)": 5.6, "rev-vdW-DF2": 5.1, "RPBE": null, "ωB97M-V": 5.4}, "spread_in_decades": 0.8}, {"celsius": 1000, "log10_per_second": {"r²SCAN+rVV10": null, "CCSD(T) on a cluster": 5.9, "HSE06-D3(BJ)": 6.2, "rev-vdW-DF2": null, "RPBE": null, "ωB97M-V": 6.1}}]}]}, "states": {"about": "All of these are r²SCAN+rVV10's, unless a key names another method. An atom's number is its place in the cell, and a bonded neighbour is any atom within about 1.3 times the sum of the covalent radii, which at a saddle can be a mere contact. Energies count from the surface before the step, with any arriving gas far away. An imaginary wavenumber is from DFT's curvature along a direction that the optimiser's model gave, so its size is a lower limit. Stiff vibrations are the harmonic ones above 1300 cm⁻¹, of the atoms around the reacting bonds alone. Bader's charges are left out where their basins were doubtful, and on a slab with covalent bonds between like atoms, where their signs can mislead. Löwdin's are on another scale, and are too positive by the electrons that their orbitals miss, as their mean shows. A slab's gap and edges are those of the whole thin slab at its k-points, surface states and underside included, so they aren't the material's own. Those points omit Γ, so they can overstate even the slab's gap, and serve only to compare states. Where a molecule has no bound empty level, its LUMO is a state of its box. The dipole is the whole cell's, and is positive where its positive end is on top.", "in_order": [{"state": "the surface before the step", "is": "a minimum", "lengths_Å": {"Ge11–Cl159": 2.16}, "bonded_neighbours_Å": {"Ge11": "Cl159 2.16, Si23 2.40, Si27 2.40, Ge12 2.50", "Cl159": "Ge11 2.16"}, "loewdin_charges_e": {"Ge11": 0.28, "Cl159": -0.21, "mean of all atoms": 0.04}, "gap_eV": {"r²SCAN+rVV10": 1.85, "HSE06-D3(BJ)": 2.32}, "band_edges_from_the_vacuum_eV": {"r²SCAN+rVV10": {"highest_filled": -6.45, "lowest_empty": -4.6}, "HSE06-D3(BJ)": {"highest_filled": -6.78, "lowest_empty": -4.47}}, "dipole_e_Å": -1.29}, {"state": "the arriving gas", "is": "a molecule of Si₃PH₉", "lengths_Å": {"P161–Si162": 2.25}, "bonded_neighbours_Å": {"P161": "Si162 2.25, Si170 2.25, Si166 2.25", "Si162": "H165 1.48, H163 1.48, H164 1.49, P161 2.25"}, "loewdin_charges_e": {"P161": -0.25, "Si162": 0.53, "mean of all atoms": 0.05}, "homo_lumo_gap_eV": {"r²SCAN+rVV10": 5.89, "HSE06-D3(BJ)": 6.32}}, {"state": "the path's start", "is": "a minimum", "energy_eV": -0.31, "lengths_Å": {"P161–Ge11": 4.93, "Si162–Cl159": 3.86, "P161–Si162": 2.25, "Ge11–Cl159": 2.16}, "bonded_neighbours_Å": {"Ge11": "Cl159 2.16, Si23 2.39, Si27 2.40, Ge12 2.51", "Cl159": "Ge11 2.16", "P161": "Si170 2.24, Si166 2.24, Si162 2.25", "Si162": "H165 1.48, H164 1.48, H163 1.49, P161 2.25"}, "loewdin_charges_e": {"Ge11": 0.27, "Cl159": -0.21, "P161": -0.24, "Si162": 0.52, "mean of all atoms": 0.04}, "gap_eV": {"r²SCAN+rVV10": 1.8, "HSE06-D3(BJ)": 2.29}, "dipole_e_Å": -1.28}, {"state": "saddle 1", "is": "a saddle", "energy_eV": 0.23, "lengths_Å": {"P161–Ge11": 2.72, "Si162–Cl159": 3.78, "P161–Si162": 2.26, "Ge11–Cl159": 2.4}, "angles_deg": {"Si162–P161–Ge11": 114, "Cl159–Ge11–P161": 75, "P161–Si162–Cl159": 56, "Ge11–Cl159–Si162": 82}, "imaginary_wavenumber_per_cm": 36, "bonded_neighbours_Å": {"Ge11": "Cl159 2.40, Si27 2.42, Si23 2.42, Ge12 2.57, P161 2.72", "Cl159": "Ge11 2.40", "P161": "Si162 2.26, Si166 2.27, Si170 2.27, Ge11 2.72", "Si162": "H164 1.47, H165 1.48, H163 1.49, P161 2.26"}, "loewdin_charges_e": {"Ge11": 0.21, "Cl159": -0.35, "P161": -0.12, "Si162": 0.54, "mean of all atoms": 0.04}, "gap_eV": {"r²SCAN+rVV10": 1.56, "HSE06-D3(BJ)": 2.0}, "dipole_e_Å": -0.72}, {"state": "intermediate 1", "is": "a minimum", "energy_eV": 0.04, "lengths_Å": {"P161–Ge11": 2.42, "Si162–Cl159": 3.7, "P161–Si162": 2.27, "Ge11–Cl159": 3.19}, "other_bonds_since_the_reactants": "Si23–Cl159 formed"}, {"state": "saddle 2", "is": "a saddle", "energy_eV": 0.66, "lengths_Å": {"P161–Ge11": 2.39, "Si162–Cl159": 2.4, "P161–Si162": 2.46, "Ge11–Cl159": 3.49}, "angles_deg": {"Si162–P161–Ge11": 125, "Cl159–Ge11–P161": 60, "P161–Si162–Cl159": 79, "Ge11–Cl159–Si162": 92}, "imaginary_wavenumber_per_cm": 134, "bonded_neighbours_Å": {"Ge11": "P161 2.39, Si23 2.41, Si27 2.44, Ge12 2.51", "Cl159": "Si162 2.40", "P161": "Si170 2.27, Si166 2.27, Si162 2.46, Ge11 2.39", "Si162": "H164 1.47, H165 1.47, H163 1.51, Cl159 2.40, P161 2.46"}, "loewdin_charges_e": {"Ge11": 0.05, "Cl159": -0.38, "P161": -0.05, "Si162": 0.61, "mean of all atoms": 0.04}, "gap_eV": {"r²SCAN+rVV10": 1.85, "HSE06-D3(BJ)": 2.32}, "dipole_e_Å": -0.8}, {"state": "the path's end", "is": "a minimum", "energy_eV": 0.03, "lengths_Å": {"P161–Ge11": 2.33, "Si162–Cl159": 2.09, "P161–Si162": 3.77, "Ge11–Cl159": 3.79}, "bonded_neighbours_Å": {"Ge11": "P161 2.33, Si27 2.43, Si23 2.45, Ge12 2.48", "Cl159": "Si162 2.09", "P161": "Si166 2.25, Si170 2.26, Ge11 2.33", "Si162": "H165 1.47, H164 1.48, H163 1.48, Cl159 2.09"}, "loewdin_charges_e": {"Ge11": 0.06, "Cl159": -0.25, "P161": -0.19, "Si162": 0.74, "mean of all atoms": 0.04}, "gap_eV": {"r²SCAN+rVV10": 1.81, "HSE06-D3(BJ)": 2.28}, "dipole_e_Å": -0.86}, {"state": "the surface after the step", "is": "a minimum", "lengths_Å": {"P161–Ge11": 2.33}, "stiff_vibrations_per_cm": [2192, 2218, 2229, 2237, 2259, 2279], "bonded_neighbours_Å": {"Ge11": "P161 2.33, Si27 2.42, Si23 2.42, Ge12 2.53", "P161": "Si166 2.25, Si170 2.26, Ge11 2.33"}, "loewdin_charges_e": {"Ge11": 0.05, "P161": -0.18, "mean of all atoms": 0.04}, "gap_eV": {"r²SCAN+rVV10": 1.82, "HSE06-D3(BJ)": 2.28}, "band_edges_from_the_vacuum_eV": {"r²SCAN+rVV10": {"highest_filled": -6.22, "lowest_empty": -4.4}, "HSE06-D3(BJ)": {"highest_filled": -6.55, "lowest_empty": -4.27}}, "dipole_e_Å": -1.03}, {"state": "the leaving gas", "is": "a molecule of SiH₃Cl", "lengths_Å": {"Si162–Cl159": 2.05}, "stiff_vibrations_per_cm": [2248, 2256, 2257], "bonded_neighbours_Å": {"Cl159": "Si162 2.05", "Si162": "H164 1.48, H165 1.48, H163 1.48, Cl159 2.05"}, "loewdin_charges_e": {"Cl159": -0.26, "Si162": 0.8, "mean of all atoms": 0.06}, "homo_lumo_gap_eV": {"r²SCAN+rVV10": 7.31, "HSE06-D3(BJ)": 7.88}}]}, "structures": {"about": "Positions in Å of the reacting groups and the atoms that hold them, with the vacuum along +z. The slab is periodic in its plane, so two bonded atoms may be printed a cell apart. The minima and saddles are r²SCAN+rVV10's.", "the path's start": "Ge11 8.35 7.68 15.00; Ge12 10.86 7.68 15.00; Si23 7.77 5.72 13.75; Si27 7.77 9.65 13.76; Cl159 7.53 7.64 16.99; P161 9.46 9.46 19.46; Si162 9.35 7.41 20.38; H163 9.50 7.45 21.86; H164 8.03 6.81 20.05; H165 10.43 6.57 19.82; Si166 7.51 10.18 20.32; H167 7.28 9.70 21.71; H168 7.52 11.66 20.31; H169 6.40 9.69 19.45; Si170 10.77 10.37 21.04; H171 12.05 9.61 21.08; H172 11.05 11.78 20.67; H173 10.16 10.34 22.40", "saddle 1": "Ge11 8.26 7.65 15.18; Ge12 10.83 7.67 15.02; Si23 7.81 5.75 13.74; Si27 7.76 9.62 13.87; Cl159 6.12 6.97 16.02; P161 8.35 8.17 17.85; Si162 8.14 6.32 19.15; H163 8.16 6.84 20.54; H164 6.86 5.65 18.88; H165 9.32 5.45 18.93; Si166 6.36 9.12 18.37; H167 5.53 8.08 19.03; H168 6.62 10.22 19.33; H169 5.73 9.64 17.15; Si170 9.77 9.18 19.31; H171 10.71 8.15 19.81; H172 10.48 10.31 18.70; H173 8.92 9.64 20.43", "saddle 2": "Ge11 8.42 7.66 15.19; Ge12 10.91 7.68 14.97; Si23 7.78 5.73 13.89; Si27 7.77 9.62 13.90; Cl159 5.73 5.59 16.03; P161 7.76 7.41 17.48; Si162 6.30 5.64 18.36; H163 7.26 5.68 19.53; H164 5.14 6.46 18.75; H165 5.95 4.21 18.34; Si166 6.48 9.18 18.10; H167 5.43 8.68 19.01; H168 7.36 10.10 18.87; H169 5.94 9.78 16.87; Si170 9.34 7.73 19.08; H171 10.21 6.54 19.20; H172 10.07 8.99 18.83; H173 8.49 7.87 20.28", "the path's end": "Ge11 8.49 7.74 15.24; Ge12 10.95 7.70 14.91; Si23 7.81 5.79 13.94; Si27 7.80 9.63 13.87; Cl159 5.68 5.62 16.65; P161 8.22 7.49 17.54; Si162 5.57 5.06 18.65; H163 6.73 5.67 19.33; H164 4.29 5.57 19.17; H165 5.64 3.59 18.73; Si166 6.40 8.75 17.92; H167 5.47 7.94 18.73; H168 6.70 9.97 18.70; H169 5.79 9.12 16.61; Si170 9.57 8.68 18.90; H171 10.65 7.82 19.43; H172 10.10 9.97 18.39; H173 8.63 8.95 20.02"}, "notes_on_the_results": {"doubts": ["The products apart lie below the path's end, so the surface or the molecule has rearranged, and the desorption energy is no plain binding energy."]}, "run_times": ["relaxations with the learned potential PET-MAD and D3(BJ) (160 atoms): 29 s on 8 vCPUs (AMD EPYC).", "search for the step's paths with the learned potential PET-MAD and D3(BJ) (173 atoms): 4,594 s on 16 vCPUs (AMD EPYC).", "r²SCAN+rVV10 relaxation in our DFT code, with the learned potential PET-MAD choosing the steps, 4 runs (160 to 173 atoms): 83 to 284 s each on 16 vCPUs (AMD EPYC, Intel Xeon).", "r²SCAN+rVV10 single point in our DFT code, with a search for lower electronic states, 9 runs (160 to 173 atoms): 124 to 479 s each on 16 vCPUs (AMD EPYC, Intel Xeon).", "r²SCAN+rVV10 relaxation of a molecule in our DFT code, with the learned potential PET-MAD choosing the steps, 2 runs (5 to 13 atoms): 23 to 33 s each on 8 vCPUs (AMD EPYC, Intel Xeon).", "r²SCAN+rVV10 single point of a molecule in our DFT code, with a search for lower electronic states, 2 runs (5 to 13 atoms): 25 to 35 s each on 8 vCPUs (AMD EPYC, Intel Xeon).", "r²SCAN+rVV10 search for saddles and their ends in our DFT code, with the learned potential PET-MAD choosing the steps (173 atoms): 3,196 s on 16 vCPUs (AMD EPYC 9755).", "rev-vdW-DF2 single point of a molecule in our DFT code, with a search for lower electronic states, 2 runs (5 to 13 atoms): 19 to 22 s each on 8 vCPUs (AMD EPYC, Intel Xeon).", "RPBE single point of a molecule in our DFT code, with a search for lower electronic states, 2 runs (5 to 13 atoms): 13 to 37 s each on 8 vCPUs (AMD EPYC, Intel Xeon).", "HSE06-D3(BJ) single point of a molecule in our DFT code, with a search for lower electronic states, 2 runs (5 to 13 atoms): 27 to 53 s each on 8 vCPUs (AMD EPYC, Intel Xeon).", "ωB97M-V single point of a molecule in our DFT code, with a search for lower electronic states, 2 runs (5 to 13 atoms): 73 to 120 s each on 8 vCPUs (AMD EPYC, Intel Xeon).", "rev-vdW-DF2 single point in our DFT code, with a search for lower electronic states (160 atoms): 136 s on 16 vCPUs (AMD EPYC).", "RPBE single point in our DFT code, with a search for lower electronic states (160 atoms): 98 s on 16 vCPUs (AMD EPYC).", "HSE06-D3(BJ) single point in our DFT code, with a search for lower electronic states (160 atoms): 29 s on one H200.", "ωB97M-V single point in our DFT code, with a search for lower electronic states (160 atoms): 80 s on one H200.", "rev-vdW-DF2 single points on 5 structures in our DFT code, with a search for lower electronic states (173 atoms): 1,494 s on 16 vCPUs (Intel Xeon).", "RPBE single points on 5 structures in our DFT code, with a search for lower electronic states (173 atoms): 435 s on 16 vCPUs (AMD EPYC).", "HSE06-D3(BJ) single points on 5 structures in our DFT code, with a search for lower electronic states (173 atoms): 6,364 s on 16 vCPUs (Intel Xeon).", "a run of our DFT code that needed more memory (168 atoms): 828 s on 16 vCPUs (AMD EPYC).", "ωB97M-V single points on 5 structures in our DFT code, with a search for lower electronic states (173 atoms): 8,628 s on 32 vCPUs (Intel Xeon).", "r²SCAN+rVV10 force constants by finite differences in our DFT code, 6 runs (160 to 173 atoms): 614 to 5,314 s each on 16 vCPUs (AMD EPYC, Intel Xeon).", "r²SCAN+rVV10 force constants by finite differences in our DFT code, 2 runs (5 to 13 atoms): 111 to 356 s each on 8 vCPUs (AMD EPYC, Intel Xeon).", "single points of a molecule or a capped cluster in HSE06-D3(BJ), ωB97M-V, r²SCAN+rVV10, in a triple-zeta basis, in our DFT code, 8 runs (5 to 27 atoms): 7 to 70 s each on 8 vCPUs (AMD EPYC, Intel Xeon).", "CCSD(T) of a molecule or a capped cluster in a triple-zeta basis, with MP2 in a quadruple-zeta one, in our DFT code, 2 runs (14 to 22 atoms): 52 to 187 s each on 16 vCPUs (AMD EPYC, Intel Xeon).", "CCSD(T) of a molecule or a capped cluster in a triple-zeta basis, with MP2 in a quadruple-zeta one, in our DFT code, 2 runs (5 to 13 atoms): 13 to 51 s each on 8 vCPUs (AMD EPYC, Intel Xeon).", "CCSD(T) of a molecule or a capped cluster in a triple-zeta basis, with MP2 in a quadruple-zeta one, in our DFT code, 4 runs (27 atoms): 275 to 383 s each on 32 vCPUs (AMD EPYC 9755, Intel Xeon)."]}